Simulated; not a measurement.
{"formula": "CaLaAgTe3", "space_group": "P2_1/m", "property": "refractive index and optical absorption", "method": {"name": "r²SCAN+rVV10 by independent particles, moved to HSE06's gap, without excitons, local fields, phonons or spin–orbit coupling", "program": "dft", "known_error": "In our tests on 54 crystals with direct gaps over 1.2 eV, it missed the refractive index measured below the gap by 3% on average, while Abbe numbers were about a quarter too high, and absorption near the edge was often only half the measured."}, "notes": ["If p, d or f levels of Te form a band edge, spin–orbit coupling mixes them, which can brighten a weak or forbidden transition, though not one that parity forbids, and can shrink the spread between polarisations. r²SCAN+rVV10 misplaces the f levels of La, so the transitions from or to them are unreliable.", "The onsets share the error of HSE06's gap. In our tests on 80 compounds of Cu or Ag, HSE06 missed the measured gap by 0.35 eV on average, and was usually too narrow.", "Coordinates of k are in the reciprocal axes of the conventional cell.", "The remaining notes are on the crystal's structure and ground state.", "r²SCAN+rVV10 puts Cu's and Ag's filled d levels too high, so such a compound's gap is typically 0.6 to 1.1 eV too narrow, and can close.", "With spin–orbit coupling a gap in r²SCAN+rVV10 is usually too narrow, so it needn't be nearer the real one than the gap without."], "caution": "Some of these results are doubtful; see the notes after them.", "values": {"refractive_index_at_long_wavelengths": 2.9, "electronic_permittivity": 8.39, "refractive_index_at_589_nm": 3.42, "refractive_index_at_589_nm_by_polarisation": {"at 29° from a": 3.34, "along b": 3.41, "at 16° from c": 3.51}, "birefringence_at_long_wavelengths": 0.154, "birefringence_at_589_nm": 0.172, "abbe_number": null, "onset_of_direct_absorption_at_1_per_μm_eV": 1.63, "onset_above_band_gap_eV": 0.38, "onset_of_direct_absorption_at_10_per_μm_eV": 2.52, "direct_absorption_at_589_nm_per_μm": 3.2, "efficiency_of_an_ideal_solar_cell_0.5_μm_thick_by_direct_absorption_percent": 22.2}, "structure": {"cell": {"a": 8.944, "b": 4.37, "c": 9.805, "beta": 102.97}, "sites": [["Ag", "2e", 0.0803, 0.25, 0.0794], ["Ca", "2e", 0.6685, 0.25, 0.6651], ["La", "2e", 0.1865, 0.25, 0.7419], ["Te", "2e", 0.0867, 0.25, 0.3697], ["Te", "2e", 0.5815, 0.25, 0.3374], ["Te", "2e", 0.7459, 0.25, 0.9963]], "relaxed_in": "r²SCAN+rVV10", "starting_structure": "a calculated one from the Alexandria database"}, "ground_state": {"method": "r²SCAN+rVV10", "program": "dft", "energy_above_hull_meV_per_atom": 21, "magnetic_order": "none"}, "notes_on_the_results": {"notes": ["Every transition is moved up by 0.30 eV, which makes the least direct gap 1.41 eV, as in HSE06. The band gap in HSE06 is 1.25 eV, and without phonons nothing is absorbed between the two.", "The transition across r²SCAN+rVV10's least direct gap, at a point near k = (0.01, 0, −0.3), is weak: its Kane energy 2|p|²/m is 0.18 eV, as a mean over polarisations. The first transition at that point whose mean Kane energy is 1 eV or more lies 0.80 eV higher.", "Some polarisation reaches 1 per μm at 1.45 eV, and at 1.95 eV all of them do, a spread of 0.51 eV. The first polarisation lies along b and the last nearly perpendicular to the bc plane, 90° apart.", "Up to 8 eV, the mean ε₂, smoothed by 0.1 eV, has a peak of 11 at 4.2 eV.", "Light of 589 nm lies above the direct gap, so the index there is the real part of a complex one, which we haven't tested and which can change fast with the wavelength. The mean index rises by 0.3804 from 656 to 486 nm, for an Abbe number of 6.4, which doesn't count, since the crystal absorbs at or near those wavelengths.", "Sunlight (AM1.5G) offers 37.5 mA/cm² above the band gap of 1.25 eV, of which a film 500 nm thick on a mirror, with no reflection at its front, absorbs 25.5 by direct transitions. With only the radiative loss of a perfect absorber with that gap, a film's efficiency would be 22.2%.", "Spin–orbit coupling, which is left out, narrows the least direct gap by 0.15 eV, and may move the onsets by as much."]}, "run_times": {"this_property": ["HSE06 single point with band energies (12 atoms, 48 k-points, bands at 5 k-points): 30 s on 32 vCPUs (AMD EPYC).", "HSE06 single point (12 atoms, 48 k-points): 25 s on 32 vCPUs (AMD EPYC).", "r²SCAN+rVV10 single point with independent-particle optics (12 atoms, 80 k-points, 188 bands, k·p interpolation between the k-points): 2.2 min on 4 vCPUs (AMD EPYC).", "r²SCAN+rVV10 single point with independent-particle optics (12 atoms, 80 k-points, 1 k-point for the optics, 54 empty bands): 25 s on 16 vCPUs (AMD EPYC).", "Together these used 45 vCPU-minutes."]}}